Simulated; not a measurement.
{"formula": "LiNbO3", "space_group": "R3c", "property": "infrared spectrum", "method": {"name": "r²SCAN, from the harmonic vibrations at Γ and the Born charges", "program": "dft", "known_error": "In our tests of r²SCAN on 200 measured infrared and Raman lines of 41 crystals, half of the frequencies were within 1.6% and nine in ten within 7%, soft ones worst, but no intensity was compared with a measurement."}, "notes": ["By symmetry, the optical modes are 4A1 + 9E, seen in both Raman and infrared spectra; and 5A2, seen in neither.", "The lines are at their harmonic, transverse frequencies. Stability away from Γ wasn't calculated. Only some are described one by one, mostly the strongest. Intensities are areas, averaged over directions and for a mole of the formula as it's written. A relative one has the largest as 100, and is null where symmetry forbids the line. Brackets give the direction of the field that is absorbed. Only the main shares of the kinetic energy are given. A line with no motion named may still stretch bonds.", "The remaining notes are on the crystal's structure and ground state.", "In a wide-gap oxide of Ti, V, Nb, Ta, Mo or W, the gap in r²SCAN is typically 0 to 15% below the measured edge of absorption, by our tests."], "structure": {"cell": {"a": 5.138, "c": 13.885}, "sites": [["Li", "6a", 0, 0, 0], ["Nb", "6a", 0, 0, 0.218], ["O", "18b", 0.0448, 0.3436, 0.281]], "relaxed_in": "r²SCAN", "starting_structure": "a measured one from the Crystallography Open Database"}, "values": {"infrared_active_lines": 13, "strongest_line_cm-1": 579, "its_intensity_km_per_mol": 2242, "total_intensity_km_per_mol": 7701, "highest_polar_longitudinal_frequency_cm-1": 864, "lines": [{"frequency_cm-1": 156, "symmetry": "E (⊥ c)", "relative_intensity": 45, "raman_active": true, "kinetic_energy": "O 70%, Nb 27%"}, {"frequency_cm-1": 252, "symmetry": "A1 (∥ c)", "relative_intensity": 49, "raman_active": true, "kinetic_energy": "O 67%, Nb 20%"}, {"frequency_cm-1": 267, "symmetry": "E (⊥ c)", "relative_intensity": 41, "raman_active": true, "kinetic_energy": "O 87%"}, {"frequency_cm-1": 317, "symmetry": "E (⊥ c)", "relative_intensity": 29, "raman_active": true, "kinetic_energy": "O 53%, Nb 28%, Li 19%"}, {"frequency_cm-1": 357, "symmetry": "E (⊥ c)", "relative_intensity": 15, "raman_active": true, "kinetic_energy": "Li 74%, O 22%"}, {"frequency_cm-1": 370, "symmetry": "E (⊥ c)", "relative_intensity": 5, "raman_active": true, "kinetic_energy": "Li 82%"}, {"frequency_cm-1": 579, "symmetry": "E (⊥ c)", "relative_intensity": 100, "raman_active": true, "kinetic_energy": "O 95%", "motion": "stretches Nb–O"}, {"frequency_cm-1": 629, "symmetry": "A1 (∥ c)", "relative_intensity": 49, "raman_active": true, "kinetic_energy": "O 97%", "motion": "stretches Nb–O"}, {"frequency_cm-1": 669, "symmetry": "E (⊥ c)", "relative_intensity": 4, "raman_active": true, "kinetic_energy": "O 82%, Nb 17%", "motion": "stretches Nb–O"}, {"frequency_cm-1": 889, "symmetry": "A2", "relative_intensity": null, "raman_active": false, "kinetic_energy": "O 99%", "motion": "stretches Nb–O"}], "all_absorbing_lines_cm-1": [156, 230, 252, 267, 277, 317, 344, 357, 370, 429, 579, 629, 669], "their_relative_intensities": [45, 2, 49, 41, 0, 29, 0, 15, 5, 3, 100, 49, 4]}, "ground_state": {"method": "r²SCAN", "program": "dft", "energy_above_hull_meV_per_atom": 0, "magnetic_order": "none"}, "notes_on_the_results": {"notes": ["The measured lines, matched by symmetry and order, are as quoted by Singh et al. (arXiv:2210.14120).", "The Born charges, as means over directions and each element's atoms, are 1.14 for Li, 6.91 for Nb and −2.68 for O."]}, "run_times": {"this_property": ["r²SCAN DFPT Γ-point phonons, permittivity and Born charges with their ground state (10 atoms, 108 k-points, 144-point k-mesh for the field's response in a reduced basis): 69 s on 16 vCPUs (AMD EPYC)."]}}